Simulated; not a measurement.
{"formula": "ZnRh2Se4", "space_group": "Fd-3m", "property": "point defect", "of": {"defect": "N on Se's site"}, "method": {"name": "HSE06 supercell at one k-point, with the atoms held where r²SCAN left them after a search in PBEsol, and corrected for its size", "program": "VASP 6.6.1, with our DFT code for the band gap and the permittivities, and pydefect 0.10.1 for the correction"}, "notes": ["Charges from +1 to −1 were calculated, in a supercell of 56 atoms whose images lie 10.5 Å apart. There, at one mean-value k-point, away from Γ, VASP relaxed nine defect structures with PBEsol, and then, with r²SCAN, the best at each charge that the defect held. A relaxation stops, often at its first step in the second functional, once it is predicted to gain under 4 meV more in the first or 8 meV in the second, and that gain is counted. One that runs out of steps may have up to 50 meV left. The size correction (after Kumagai and Oba) uses a static permittivity of 15.4.", "Only the nearest neighbours are listed, so longer bonds may be left out."], "structure": {"origin_choice": 2, "cell": {"a": 10.454}, "sites": [["Zn", "8a", 0.125, 0.125, 0.125], ["Rh", "16d", 0.5, 0.5, 0.5], ["Se", "32e", 0.2623, 0.2623, 0.2623]], "relaxed_in": "r²SCAN", "starting_structure": "a calculated one, made by putting other elements into a structure from the Materials Project or the Crystallography Open Database and relaxing it with the learned potential PET-OMat"}, "values": {"host_band_gap_eV": 1.33, "stable_charges": [1, -1], "transition_levels": [{"charges": "+1/-1", "above_valence_band_eV": 0.4, "below_conduction_band_eV": 0.93}]}, "ground_state": {"method": "r²SCAN", "program": "our DFT code", "energy_above_hull_meV_per_atom": 5, "magnetic_order": "none"}, "notes_on_the_results": {"notes": ["VASP then ran HSE06 on three of the defect's structures and on the perfect cell, with the atoms held. Those are the states that were stable in r²SCAN or might become so, and the hybrid hasn't tested any other charge. The valence-band top is the perfect cell's highest level, moved by r²SCAN's step from its k-point to the true top, and the gap of 1.3 eV is HSE06's by our DFT code.", "As the Fermi level rises through the gap, the defect's charge goes from +1 to −1. (+1/−1) lies 0.40 eV above the valence-band top and 0.93 eV below the conduction-band bottom. It takes more than one electron at once (negative U), and there the charge 0 lies 0.13 eV higher.", "Counting from the valence-band top, the study from r²SCAN's energies, in the same gap, has (+1/0) at 0.56 eV; (0/−1) at 0.60 eV.", "At a charge of −1, it has 1 Zn at 1.95 Å and 3 Rh at 2.18 Å, where Se had 1 Zn at 2.49 Å and 3 Rh at 2.49 Å, and lies 0.3 Å off the site, and one Zn atom has moved 0.8 Å towards the defect's site. At a charge of +1, it has 3 Rh at 1.99 Å, where Se had 1 Zn at 2.49 Å and 3 Rh at 2.49 Å (of which 1 Zn is now 3.76 Å away), and lies 0.7 Å off the site.", "The remaining notes are on the crystal's structure and ground state.", "At its size, the gap in r²SCAN is typically 20 to 40% too narrow, by our tests, and can be under half the real one."], "on_the_method": {"known_error": "Only two deep acceptors' levels were checked, which were 0.06 and 0.13 eV deeper than measured."}}, "run_times": {"this_property": ["Our DFT code, r²SCAN single point (14 atoms, 3×3×3 k-mesh): 6 s on 4 vCPUs (AMD EPYC).", "Our DFT code, HSE06 single point with band energies (14 atoms, 4×4×4 k-mesh, bands at 3 k-points): 89 s on 16 vCPUs (AMD EPYC).", "Our DFT code, r²SCAN single point with band energies (14 atoms, 4×4×4 k-mesh, bands at 4 k-points): 9 s on 4 vCPUs (Intel Xeon).", "Our DFT code, r²SCAN DFPT Γ-point phonons, permittivity and Born charges with their ground state (14 atoms, 5×5×5 k-mesh, further k-points of its own for the field's response): 72 s on 16 vCPUs (AMD EPYC).", "pydefect, finite-size charge corrections, 13 runs: 2 to 3 s each on 4 vCPUs (AMD EPYC), summing to 31 s.", "Its runs, timed or not, include those on the perfect crystal, and the semilocal search for the defect's structures."]}}